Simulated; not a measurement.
{"property": "hyperfine couplings of a paramagnetic defect, as ESR and ENDOR would see them", "host": "silicon", "formula": "Si", "defect": "a vacancy of Si next to a vacancy of Si", "symbol": "v_Si–v_Si", "charge": -1, "spin_S": "1/2", "method": "Every coupling is calculated by DFT, and not measured, in the plane-wave PAW program VASP 6.6.1 (a patched build), with the tensors as in Szász, Hornos, Marsman and Gali (Phys. Rev. B 88, 075202). Each is under its method's name: the screened hybrid HSE06; DD-PBE0, an unscreened hybrid with a share of 1/ε∞ = 0.089 of exact exchange (with ε∞ from HSE06 in our DFT code); the meta-GGA r²SCAN; or the GGA PBEsol. With less exact exchange a trapped carrier tends to spread further. The cell has 216 sites, on r²SCAN's lattice from our DFT code, with the Γ point alone, a cutoff of 280 eV and the PAW files Si_GW. The starting structure and the spin came from an earlier search over sites, shapes and spins, in r²SCAN and HSE06 in our DFT code. HSE06 relaxed it at that spin, aiming at forces under 0.05 eV/Å. Each method was then made self-consistent at that one structure and spin, from HSE06's orbitals. To show the one k-point's error, which is probably smaller in the hybrids, PBEsol was also run on a 2×2×2 Monkhorst–Pack mesh. It leaves out the frozen core's polarisation at Si. The calculation is scalar-relativistic, with no spin–orbit coupling, and so has no g shift and no orbital term. It has no vibrations either. Nuclear spins, moments and abundances are from EasySpin's table, after Stone (IAEA INDC(NDS)-0658 and 0650).", "lab_check": "For nuclei other than transition-metal guests' own, the method passed its check against 73 measured couplings of 45 centres: HSE06's median error in a coupling's size was 7%, with 65 within 30%. DD-PBE0's was 7%, r²SCAN's 10% and PBEsol's 19%. HSE06's median error in 16 measured quadrupole couplings' sizes was 8%, and 58 of 71 centres had the point group of their source's model. Signs weren't checked, and many of the measured values were read from abstracts or from others' tables. Another 8 measured centres have no finished calculation.", "known_error": "In tests in HSE06 on a few centres, the largest coupling of the atom with the most spin changed by up to 7% in a cell twice as large (5 centres, in SiC, AlN, Si₃N₄ and HfO₂), by up to 3% with a higher cutoff and finer grids (9 centres), and by under 1% when relaxed further (10). In the first two of those tests, weaker couplings changed by up to 11% and 6%. All of those were at the Γ point. For five more centres in smaller cells of InGaZnO₄, In₂O₃ and ZnO, three of them at a mean-value point, the higher cutoff and finer grids changed none by over 4%. In narrower gaps the spin reaches further, and the errors are larger: for Se⁺ in Si, in PBEsol, 512 sites on a mesh changed the nearest Si's coupling by about 20%, and a weaker one by over a factor of two. Each PAW file was tested on a few small radicals or free ions, against all-electron X2C in PySCF in the same functional, with the coupling's operator by our own code. Each isotope below has VASP's error in a for the worst test with s-like spin, and for the worst with pure p or d spin, whose a comes from polarisation alone, where there was such a test. Those errors are percentages of the all-electron HSE06 value, and a positive one lies on the side away from zero. With p or d spin, much of r²SCAN's and PBEsol's difference from HSE06 in a is this error in the core's treatment, so b and the atoms' spins compare the functionals more fairly. The field gradients weren't tested in that way. Quadrupole couplings of B, Zn, Ga, Ge and In may be somewhat off. Searching 61 defects again, with three times the random moves, found a lower state at 7 of their 183 stable charges (4%).", "definitions": "Couplings are for H = S·A·I, with the state's whole spin S, and include the sign of the isotope's magnetic moment. The isotropic part a is the contact term. The axial part b is half of the dipolar principal value of largest size, so an axial tensor has a + 2b along its axis and a − b across it. At g = 2, 28.0 MHz splits a line by 1 mT. Vzz is the electric field gradient's principal value of largest size, and η is |Vxx − Vyy|/|Vzz|. In the methods other than HSE06, b and Vzz are from the principal values whose axes lie nearest to HSE06's. An atom's spin is the net spin, in electrons, of all the space that is nearer to it than to any other atom, so a vacancy's is shared among its neighbours. The parts by angular momentum are those within its PAW sphere, which misses much of a diffuse orbital and can take in some of a neighbour's. Places are in Å from the defect's middle. They and the axes are in the Cartesian frame of the primitive cell below. A small v is a vacancy.", "notes": ["The search's own lowest state was relaxed too, and in HSE06 lies 0.01 eV below this one, which is too close to tell which is the ground state. That one has opposed spins, and so is a mixture of spin states, whose own energies usually lie further apart.", "In VASP its structure or its spin's place differs clearly from the start's, so it may not be the lowest state of this charge.", "In PBEsol most of the spin has spread or moved to other atoms than HSE06's, as when the level falls in a band, so the values there aren't of the same state.", "In HSE06 the opposed spins add to -0.71, with up to -0.47 on one atom. If that is a further unpaired electron, and not just polarisation, one determinant isn't a pure spin state, and these couplings lack the projection on to one, which can change them by a third or more.", "In PBEsol on the mesh a level is partly filled, or a filled one lies above an empty one, so there the state isn't a gapped ground state at this spin.", "The search's lowest state in HSE06 has unlike spins at the divacancy's two ends, unlike the C2h model that explains its ESR (Watkins and Corbett, Phys. Rev. 138, A543, as described by Pesola et al., Phys. Rev. B 58, 1106). So this state was started from r²SCAN's more even structure at the charge +1, by our choice. It didn't keep that symmetry, so it isn't the centre that ESR sees."], "structure_in_HSE06": {"in_words": "A 4-fold site of Si is empty. A 4-fold site of Si is empty. The two empty sites are 2.36 Å apart.", "atoms_as_element_x_y_z_spin": ["Si 0.41 -2.00 1.79 0.05", "Si -1.79 -2.00 -0.41 0.05", "Si -0.44 1.97 -1.84 0.24", "Si 1.84 1.97 0.44 0.24", "Si 2.02 -0.62 -2.02 0.44", "Si -2.04 0.65 2.04 -0.47"]}, "spin_on_all_atoms_by_element": {"HSE06": {"Si": 1.0}, "DD-PBE0": {"Si": 1.0}, "r²SCAN": {"Si": 1.0}, "PBEsol": {"Si": 1.0}, "PBEsol on the mesh": {"Si": 1.0}}, "isotopes": {"²⁹Si": {"I": "1/2", "γ/2π_MHz/T": -8.465, "natural_abundance_percent": 4.6832, "tests_on_radicals": {"with s-like spin": {"all_electron_a_in_HSE06_MHz": -416, "VASP's_error_percent": {"HSE06": 1, "r²SCAN": -5, "PBEsol": 2}}, "with pure p spin": {"all_electron_a_in_HSE06_MHz": -145, "VASP's_error_percent": {"HSE06": 3, "r²SCAN": -15, "PBEsol": 8}}, "VASP's_error_in_b_in_HSE06_percent": -1}}}, "about_the_shells": "No symmetry was imposed on the runs. The approximate point group has those of the crystal's operations that keep the nearby atoms within 0.07 Å (0.2 Å in a flexible network, if its bonds match), and the main spins and their couplings within 15%, in HSE06 or on a mesh if one was run. Spins and tensors are averaged over it, since the supercell and its k-point often have less symmetry than the defect. Where they split like nuclei by more than that, the group found is too low. A shell is the nuclei of one element that lie about as far from the defect's middle and whose principal values match within about 5% of the largest, by symmetry or by chance. Its values are their mean, and its place, neighbours and axis are those of one of them. Only the defect's own atoms, those with the most spin and the most strongly coupled are given, and none that lies nearly as close to the defect's image in the next cell. The values are for one frozen structure, whose spin can be gathered on fewer atoms than ESR finds. A real centre that hops or tunnels between like distortions shows their average, and one on another of the host's sites may differ.", "approximate_point_group": "Cs", "shells": [{"nucleus": "²⁹Si", "count": 1, "role": "the one with the most spin in HSE06", "place_Å": "2.02 -0.62 -2.02", "neighbours": "3 Si at 2.34 to 2.35 Å", "spin_on_each_atom": {"HSE06": 0.437, "DD-PBE0": 0.32, "r²SCAN": 0.386, "PBEsol": 0.016, "PBEsol on the mesh": 0.137}, "spin_in_its_sphere_in_HSE06": {"s": 0.041, "p": 0.139}, "isotropic_a_MHz": {"HSE06": -353, "DD-PBE0": -250, "r²SCAN": -335, "PBEsol": -6.59, "PBEsol on the mesh": -105}, "axial_b_MHz": {"HSE06": -44.4, "DD-PBE0": -32.5, "r²SCAN": -39.5, "PBEsol": -0.93}, "principal_values_in_HSE06_MHz": [-442, -309, -308], "axis_of_b_in_HSE06": "-0.57 0.59 0.57"}, {"nucleus": "²⁹Si", "count": 2, "place_Å": "-0.44 1.97 -1.84", "from_the_nearest_atom_with_the_most_spin_Å": 3.58, "neighbours": "3 Si at 2.36 to 2.40 Å", "spin_on_each_atom": {"HSE06": 0.237, "DD-PBE0": 0.199, "r²SCAN": 0.216, "PBEsol": 0.135, "PBEsol on the mesh": 0.156}, "spin_in_its_sphere_in_HSE06": {"s": 0.043, "p": 0.064, "d": 0.002}, "isotropic_a_MHz": {"HSE06": -389, "DD-PBE0": -319, "r²SCAN": -370, "PBEsol": -227, "PBEsol on the mesh": -240}, "axial_b_MHz": {"HSE06": -20.4, "DD-PBE0": -17.0, "r²SCAN": -18.5, "PBEsol": -11.3, "PBEsol on the mesh": -13.1}, "principal_values_in_HSE06_MHz": [-430, -370, -368], "axis_of_b_in_HSE06": "-0.58 0.60 -0.56"}, {"nucleus": "²⁹Si", "count": 1, "place_Å": "-2.04 0.65 2.04", "from_the_nearest_atom_with_the_most_spin_Å": 5.89, "neighbours": "3 Si at 2.34 to 2.35 Å", "spin_on_each_atom": {"HSE06": -0.466, "DD-PBE0": -0.339, "r²SCAN": -0.414, "PBEsol": -0.01, "PBEsol on the mesh": -0.127}, "spin_in_its_sphere_in_HSE06": {"s": -0.038, "p": -0.155, "d": 0.002}, "isotropic_a_MHz": {"HSE06": 319, "DD-PBE0": 229, "r²SCAN": 307, "PBEsol": 12.0, "PBEsol on the mesh": 94.1}, "axial_b_MHz": {"HSE06": 49.0, "DD-PBE0": 36.0, "r²SCAN": 43.8, "PBEsol": 1.57, "PBEsol on the mesh": 13.7}, "principal_values_in_HSE06_MHz": [417, 270, 270], "axis_of_b_in_HSE06": "-0.57 0.59 0.57"}, {"nucleus": "²⁹Si", "count": 2, "place_Å": "0.41 -2.00 1.79", "from_the_nearest_atom_with_the_most_spin_Å": 4.36, "neighbours": "3 Si at 2.37 to 2.44 Å", "spin_on_each_atom": {"HSE06": 0.049, "DD-PBE0": 0.066, "r²SCAN": 0.072, "PBEsol": 0.094, "PBEsol on the mesh": 0.075}, "spin_in_its_sphere_in_HSE06": {"s": 0.011, "p": 0.015, "d": -0.002}, "isotropic_a_MHz": {"HSE06": -97.6, "DD-PBE0": -127, "r²SCAN": -136, "PBEsol": -174, "PBEsol on the mesh": -127}, "axial_b_MHz": {"HSE06": -4.15, "DD-PBE0": -5.57, "r²SCAN": -6.07, "PBEsol": -7.39, "PBEsol on the mesh": -6.28}, "principal_values_in_HSE06_MHz": [-106, -95.3, -91.5], "axis_of_b_in_HSE06": "-0.53 0.70 -0.48"}, {"nucleus": "²⁹Si", "count": 2, "place_Å": "3.26 0.70 1.90", "from_the_nearest_atom_with_the_most_spin_Å": 4.32, "neighbours": "4 Si at 2.36 to 2.40 Å", "spin_on_each_atom": {"HSE06": 0.046, "DD-PBE0": 0.042, "r²SCAN": 0.041, "PBEsol": 0.038, "PBEsol on the mesh": 0.039}, "spin_in_its_sphere_in_HSE06": {"s": 0.004, "p": 0.011, "d": 0.002}, "isotropic_a_MHz": {"HSE06": -31.4, "DD-PBE0": -25.4, "r²SCAN": -27.8, "PBEsol": -21.5, "PBEsol on the mesh": -31.0}, "axial_b_MHz": {"HSE06": -4.3, "DD-PBE0": -3.94, "r²SCAN": -3.94, "PBEsol": -3.49, "PBEsol on the mesh": -3.21}, "principal_values_in_HSE06_MHz": [-40.0, -27.6, -26.6], "axis_of_b_in_HSE06": "-0.54 0.67 -0.52"}, {"nucleus": "²⁹Si", "count": 2, "place_Å": "-2.04 3.40 4.75", "from_the_nearest_atom_with_the_most_spin_Å": 8.86, "neighbours": "4 Si at 2.35 to 2.37 Å", "spin_on_each_atom": {"HSE06": -0.031, "DD-PBE0": -0.025, "r²SCAN": -0.028, "PBEsol": -0.001, "PBEsol on the mesh": -0.011}, "spin_in_its_sphere_in_HSE06": {"s": -0.003, "p": -0.011, "d": -0.001}, "isotropic_a_MHz": {"HSE06": 26.0, "DD-PBE0": 19.5, "r²SCAN": 25.6, "PBEsol": 0.97, "PBEsol on the mesh": 9.07}, "axial_b_MHz": {"HSE06": 3.93, "DD-PBE0": 3.06, "r²SCAN": 3.58, "PBEsol": 0.13, "PBEsol on the mesh": 1.26}, "principal_values_in_HSE06_MHz": [33.9, 22.5, 21.7], "axis_of_b_in_HSE06": "0.59 -0.57 -0.57"}, {"nucleus": "²⁹Si", "count": 1, "place_Å": "-4.77 0.68 4.77", "from_the_nearest_atom_with_the_most_spin_Å": 9.69, "neighbours": "4 Si at 2.36 Å", "spin_on_each_atom": {"HSE06": -0.031, "DD-PBE0": -0.025, "r²SCAN": -0.028, "PBEsol": -0.001, "PBEsol on the mesh": -0.011}, "spin_in_its_sphere_in_HSE06": {"s": -0.003, "p": -0.011, "d": -0.001}, "isotropic_a_MHz": {"HSE06": 24.4, "DD-PBE0": 18.2, "r²SCAN": 23.8, "PBEsol": 0.8, "PBEsol on the mesh": 8.15}, "axial_b_MHz": {"HSE06": 4.1, "DD-PBE0": 3.27, "r²SCAN": 3.79, "PBEsol": 0.18, "PBEsol on the mesh": 1.37}, "principal_values_in_HSE06_MHz": [32.6, 20.8, 19.8], "axis_of_b_in_HSE06": "-0.55 0.63 0.55"}, {"nucleus": "²⁹Si", "count": 2, "place_Å": "4.75 -3.40 -2.04", "from_the_nearest_atom_with_the_most_spin_Å": 3.9, "neighbours": "4 Si at 2.36 to 2.37 Å", "spin_on_each_atom": {"HSE06": 0.03, "DD-PBE0": 0.024, "r²SCAN": 0.027, "PBEsol": 0.001, "PBEsol on the mesh": 0.012}, "spin_in_its_sphere_in_HSE06": {"s": 0.003, "p": 0.011, "d": 0.001}, "isotropic_a_MHz": {"HSE06": -24.0, "DD-PBE0": -17.6, "r²SCAN": -23.5, "PBEsol": -0.62, "PBEsol on the mesh": -8.95}, "axial_b_MHz": {"HSE06": -3.76, "DD-PBE0": -2.95, "r²SCAN": -3.43, "PBEsol": -0.19, "PBEsol on the mesh": -1.28}, "principal_values_in_HSE06_MHz": [-31.6, -20.7, -19.9], "axis_of_b_in_HSE06": "0.59 -0.56 -0.58"}], "agreement_between_methods": {"about": "Each is against HSE06. The overlap is 1 − Σ|s − s′|/Σ(|s| + |s′|) over all atoms, and is 1 where their spins are the same. The counts and the mean are over the shells above that have a principal value of 5 MHz or more in HSE06, and the mean is of the changes' sizes, in the principal value whose axis lies nearest to that of HSE06's largest.", "DD-PBE0": {"overlap_of_the_atoms'_spins": 0.88, "shells_with_the_same_sign_of_a": "8 of 8", "same_strongest_shell": false, "mean_change_in_the_largest_principal_value_percent": 25}, "r²SCAN": {"overlap_of_the_atoms'_spins": 0.93, "shells_with_the_same_sign_of_a": "8 of 8", "same_strongest_shell": true, "mean_change_in_the_largest_principal_value_percent": 10}, "PBEsol": {"overlap_of_the_atoms'_spins": 0.46, "shells_with_the_same_sign_of_a": "8 of 8", "same_strongest_shell": false, "mean_change_in_the_largest_principal_value_percent": 79}}, "host_crystal": {"space_group": "Fd-3m", "primitive_cell_Å": ["0.0000 2.7221 -2.7221", "-2.7221 -2.7221 0.0000", "0.0000 2.7221 2.7221"], "supercell_matrix": [[-3, -6, -3], [-3, 0, 3], [-3, 0, -3]], "nearest_image_Å": 16.3}, "run_times": ["a rough start in PBEsol or PBEsol+U, an HSE06 relaxation, and the couplings in HSE06 and then in the three other methods, and in PBEsol on a mesh, in VASP (214 atoms): 9,694 s on 32 vCPUs (AMD EPYC).", "a rough start in PBEsol or PBEsol+U and an HSE06 relaxation of the other state, in VASP (214 atoms): 1,974 s on 32 vCPUs (Intel Xeon)."]}